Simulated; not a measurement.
{"material": "amorphous Sb₅₉Te₄₁", "nominal_atomic_percent": {"Sb": 59.0, "Te": 41.0}, "how_its_cells_were_made": "A learned potential (a NEP) cooled 6 melts of about 101 atoms (starting temperature 1200 K) at 2.1 to 6.3 K/ps, under 0.3 GPa, and another, PET-MAD, annealed them. VASP, in r²SCAN+rVV10 without spin, then relaxed each glass's atoms and volume at 0 K. The melts were cooled under a load, which was chosen to bring six trial glasses near their measured densities. So fast a quench leaves more disorder than a real glass has, and the composition may really crystallise or unmix.", "cells": 4, "density": {"method": "The volume that VASP's r²SCAN+rVV10 gave after the learned potential's quench.", "known_error": "It was about 4% under the measured density in 32 chalcogenide glasses and films.", "g_per_cm3": 5.99}, "thermal_conductivity": {"method": "Calculated by the harmonic theory of Allen and Feldman, in r²SCAN+rVV10 without spin, by our plane-wave PAW DFT code. That relaxed each cell's atoms again at its volume, to 0.003 eV/Å, and found its force constants by perturbation theory, at 300 eV and Γ. They were interpolated to 4×4×4 wavevectors. The long-ranged forces of the Born charges are left out in every cell, where the filled and empty levels at that k-point, which may be a defect's, lie within 0.5 eV, and the levels there are smeared by 0.05 eV. A mode's diffusivity sums its couplings to the others by the heat flux, and we gave that sum's delta function a Gaussian's standard deviation of 0.26 to 0.27 meV, which is four spacings of the lower half of the modes. The modes have Bose–Einstein statistics, and the structure is frozen at every temperature. Anharmonicity, the long free paths of sound waves, any electrons' heat and a film's interfaces are left out.", "known_error": "It usually reads low, and it failed its check on changes. For about 35 chalcogenide glasses and films at room temperature, it gave a median of about 0.75 of the measured value, and 0.6 to 1.15 for eight in ten. Most bulk selenides read about 0.7, as did Ge₂Sb₂Te₅, the best-measured film, while one laboratory's films and two Te-rich glasses mostly read high. It followed the changes among bulk Ge–Ga–Se glasses, but among like tellurides it did worse than assuming none. Other temperatures are unchecked, and many such glasses soften or crystallise below 600 K.", "numerical_tests": "In tests on about ten chalcogenide cells, another k-point moved the value at 300 K by up to 4%, and the recommended 500 eV by about 1% at most. Leaving out the Born charges' forces lowered it by 2 to 6%. VASP's force constants, with our own sum, gave 7% more in one cell. Twice the atoms moved GeSe₂'s by −1 ± 3%.", "at_300_k_w_per_m_k": 0.164, "its_standard_error_over_the_cells": 0.004, "by_cell_at_300_k_w_per_m_k": {"1": 0.171, "2": 0.156, "3": 0.172, "4": 0.156}, "thermal_diffusivity_at_300_k_mm2_per_s": 0.139, "by_temperature_w_per_m_k": {"100 K": 0.153, "150 K": 0.16, "200 K": 0.162, "250 K": 0.163, "300 K": 0.164, "400 K": 0.164, "500 K": 0.165, "600 K": 0.165}}, "minimum_thermal_conductivity": {"method": "Cahill and Pohl's formula, for comparison, with the speeds of sound from Voigt's averages of VASP's r²SCAN+rVV10 elastic constants. For those a learned potential proposed how the ions follow a strain.", "known_error": "It reads high. For about 35 chalcogenides, the value at 300 K was a median 1.3 times the measured one, and 1.1 to 2.1 for eight in ten. Such cells' Young's moduli average about 14% under the measured ones, so the speeds are probably a little low.", "longitudinal_and_transverse_speeds_km_per_s": [2.29, 1.24], "at_300_k_w_per_m_k": 0.25, "at_high_temperature_w_per_m_k": 0.25}, "thermodynamics": {"method": "Our harmonic sums over the same r²SCAN+rVV10 modes of our DFT code, at constant volume.", "known_error": "They weren't checked against measurements. They leave out anharmonicity, expansion, the glass transition and the configurational entropy.", "heat_capacity_j_per_g_k": {"100 K": 0.17, "150 K": 0.186, "200 K": 0.192, "250 K": 0.195, "300 K": 0.197, "400 K": 0.199, "500 K": 0.199, "600 K": 0.2}, "vibrational_entropy_at_300_k_j_per_k_and_mole_of_atoms": 50.1, "zero_point_energy_mev_per_atom": 17.1}, "vibrations": {"method": "Our sums over the same harmonic r²SCAN+rVV10 modes and Allen–Feldman diffusivities of our DFT code, with the cells pooled. A participation ratio is 1 where all atoms share a mode's energy equally.", "known_error": "They weren't checked against measurements. In four cells of various glasses, VASP's wavenumbers agreed within about 5 cm⁻¹ (root mean square). So small a cell describes the lowest band poorly, and overstates a localised mode's participation ratio.", "columns": ["per cent of the modes", "their mean diffusivity in mm²/s", "per cent of the conductivity at 300 K", "their mean participation ratio at Γ"], "by_wavenumber_per_cm": {"0 to 20": [3.4, 0.501, 12.4, 0.42], "20 to 40": [13.0, 0.284, 27.1, 0.52], "40 to 60": [17.8, 0.2, 26.1, 0.52], "60 to 80": [15.4, 0.143, 16.0, 0.46], "80 to 100": [8.3, 0.079, 4.7, 0.25], "100 to 120": [5.5, 0.056, 2.2, 0.17], "120 to 140": [10.7, 0.055, 4.1, 0.25], "140 to 160": [17.1, 0.047, 5.7, 0.3], "160 to 180": [8.9, 0.025, 1.6, 0.17]}}, "notes_on_the_results": {"remarks": ["4 of the 6 melts showed Bragg peaks at first, and ended amorphous only when cooled again, faster.", "2 of the 6 melts ended with crystallites or stacked layers, and are left out."]}, "run_times": ["r²SCAN+rVV10 relaxation, perturbation theory and Allen–Feldman sums in our DFT code, 4 runs (98 to 102 atoms): 2,441 to 3,307 s each on 16 vCPUs (AMD EPYC)."]}